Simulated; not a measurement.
{"formula": "Na3Tl(TeO3)2", "space_group": "P-3", "property": "refractive index and optical absorption", "method": {"name": "r²SCAN by independent particles, moved to HSE06's gap, without excitons, local fields, phonons or spin–orbit coupling", "program": "dft", "known_error": "In our tests on 54 crystals with direct gaps over 1.2 eV, it missed the refractive index measured below the gap by 3% on average, while Abbe numbers were about a quarter too high, and absorption near the edge was often only half the measured."}, "notes": ["Local fields, which are strong in a molecule or a molecular ion, would lower the index most along its bonds, and can halve the birefringence. If p, d or f levels of Tl and Te form a band edge, spin–orbit coupling mixes them, which can brighten a weak or forbidden transition, though not one that parity forbids.", "The onsets share the error of HSE06's gap. In our tests on 150 semiconductors to which it gave 1 to 4 eV, HSE06 missed the measured gap by 0.3 eV on average, and was up to about 1 eV too narrow in ionic ones.", "The remaining notes are on the crystal's structure and ground state.", "The gap in r²SCAN is typically 20 to 30% too narrow, by our tests."], "caution": "Some of these results are doubtful; see the notes after them.", "structure": {"cell": {"a": 5.841, "c": 7.031}, "sites": [["Na", "1a", 0, 0, 0], ["Na", "2d", "1/3", "2/3", 0.1084], ["Tl", "1b", 0, 0, 0.5], ["Te", "2d", "1/3", "2/3", 0.674], ["O", "6g", 0.0674, 0.372, 0.798]], "relaxed_in": "r²SCAN", "starting_structure": "a calculated one, made by putting other elements into a structure from the Materials Project or the Crystallography Open Database and relaxing it with the learned potential PET-OMat"}, "values": {"refractive_index_at_long_wavelengths": 1.92, "electronic_permittivity": 3.67, "refractive_index_at_589_nm": 1.98, "refractive_index_at_589_nm_by_polarisation": {"across c": 2.03, "along c": 1.89}, "birefringence_at_long_wavelengths": 0.117, "birefringence_at_589_nm": 0.138, "abbe_number": 18, "onset_of_direct_absorption_at_1_per_μm_eV": 3.81, "onset_above_band_gap_eV": 0.14, "onset_of_direct_absorption_at_10_per_μm_eV": 4.2, "direct_absorption_at_589_nm_per_μm": 0, "efficiency_of_an_ideal_solar_cell_0.5_μm_thick_by_direct_absorption_percent": 0.2}, "ground_state": {"method": "r²SCAN", "program": "dft", "energy_above_hull_meV_per_atom": 54, "magnetic_order": "none"}, "notes_on_the_results": {"notes": ["Every transition is moved up by 0.70 eV, which makes the least direct gap 3.81 eV, as in HSE06. The band gap in HSE06 is 3.67 eV, and without phonons nothing is absorbed between the two.", "The transition across r²SCAN's least direct gap, at L, is weak: its Kane energy 2|p|²/m is 0.10 eV, as a mean over polarisations (0.15 across c and 0.00 along c). The first transition at that point whose mean Kane energy is 1 eV or more lies 0.69 eV higher.", "The polarisations' onsets lie close together: their spread, from where one reaches 1 per μm to where all do, is 0.07 eV.", "Up to 11 eV, the mean ε₂, smoothed by 0.1 eV, has peaks of 3.6 at 4.8 eV, 3.4 at 6.4 eV, 4.5 at 7.0 eV and 5.1 at 8.4 eV.", "Spin–orbit coupling, which is left out, narrows the least direct gap by 0.08 eV, and may move the onsets by as much."]}, "run_times": {"this_property": ["HSE06 single point with band energies (12 atoms, 4×4×4 k-mesh, bands at 1 k-point): 29 s on 16 vCPUs (Intel Xeon).", "r²SCAN single point with independent-particle optics (12 atoms, 81 k-points, 97 bands, k·p interpolation between the k-points): 48 s on 4 vCPUs (Intel Xeon).", "r²SCAN single point with independent-particle optics (12 atoms, 81 k-points, 1 k-point for the optics, 21 empty bands): 15 s on 4 vCPUs (Intel Xeon).", "Together these used 12 vCPU-minutes."]}}